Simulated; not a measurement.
{"formula": "Na2BeGeO4", "space_group": "P2_1/c", "property": "lattice thermal conductivity", "of": {"temperature_K": 300}, "method": {"name": "the phonons' Boltzmann equation with three-phonon, four-phonon and isotope scattering, and wave-like tunnelling between branches, on forces from r²SCAN", "program": "The DFT code, phono3py 4.13 and FourPhonon 1.3, with our own scripts for the force constants", "known_error": "In our test of r²SCAN near 300 K on 44 crystals that are bonded in three dimensions, it lay typically 13% above single crystals' measured values and 50% above polycrystals', and one in ten was off by a factor of 2."}, "notes": ["The crystal is taken as perfectly ordered, and any mixing of its elements on one kind of site, as in a solid solution, would usually lower the conductivity, and greatly if their masses differ widely.", "The conductivity is a mean over directions, for the perfect lattice as it is at 0 K, whether or not that survives to this temperature.", "The force constants were fitted to the forces in 70 randomly displaced supercells, with Born charges found by perturbation theory with r²SCAN.", "The strongest bonds set the cubic forces' share, which says little of a loosely held atom.", "The carriers' medians are weighted by the heat that each mode carries, and that of the free path needn't be the product of the other two. These medians follow whichever modes still carry the heat, so more scattering can raise them.", "Branches are counted from the lowest at each wavevector.", "The phonons' mesh has 135 wavevectors, and a listed mode's share of the heat is that of all its equivalent wavevectors together. The modes nearest Γ also stand for the longer waves that the mesh misses, so their shares, and those of the lowest frequencies, depend on the mesh. The four-phonon rates are sampled at random, so the lifetime and share of a mode that is scattered mostly that way can be far off.", "Tunnelling between branches is in the conductivity, and is left out of the shares of the heat and of the medians.", "An element's sites are numbered in the order in which the structure lists them.", "Wavevectors q are in the reciprocal axes of the conventional cell.", "The remaining notes are on the crystal's structure and ground state.", "The gap in r²SCAN is typically 20 to 30% too narrow, by our tests."], "structure": {"cell": {"a": 7.221, "b": 4.996, "c": 10.088, "beta": 90.29}, "sites": [["Na", "4e", 0.0009, 0.2096, 0.3906], ["Na", "4e", 0.2606, 0.6844, 0.3627], ["Be", "4e", 0.4995, 0.6566, 0.0871], ["Ge", "4e", 0.279, 0.1557, 0.1601], ["O", "4e", 0.0517, 0.2379, 0.1222], ["O", "4e", 0.3123, 0.6882, 0.6269], ["O", "4e", 0.3142, 0.218, 0.3306], ["O", "4e", 0.4545, 0.171, 0.5747]], "relaxed_in": "r²SCAN", "starting_structure": "a calculated one from the Materials Project"}, "values": {"conductivity_W_per_m_K": 3.7, "conductivity_by_axis_W_per_m_K": {"a": 4.2, "b": 3.7, "c": 3.2}, "isotopically_pure_conductivity_W_per_m_K": 3.7, "conductivity_in_100_nm_grains_W_per_m_K": 2.9, "conductivity_by_axis_within_one_100_nm_grain_W_per_m_K": {"a": 3.4, "b": 2.8, "c": 2.5}, "frequency_below_which_heat_is_carried_in_100_nm_grains_cm-1": {"50%": 78, "90%": 238}, "percent_of_heat_by_the_lowest_three_branches_in_100_nm_grains": 58, "lattice_thermal_diffusivity_mm2_per_s": 1.4, "isochoric_heat_capacity_MJ_per_m3_K": 2.63, "heat_carriers": {"median_free_path_nm": 25, "median_speed_km_per_s": 3.4, "median_lifetime_ps": 6.0, "percent_of_heat_capacity_that_carries_half_the_heat": 0.64}, "frequency_below_which_heat_is_carried_cm-1": {"50%": 65, "90%": 186}, "percent_of_heat_by_frequency_cm-1": {"0 to 50": 34, "50 to 100": 40, "100 to 150": 11, "150 to 200": 5, "200 to 250": 2, "250 to 300": 3, "over 300": 4}, "percent_of_heat_by_branch": {"1": 24, "2": 29, "3": 13, "4": 7, "5": 8, "6": 1, "7 to 96": 18}, "modes_that_carry_the_most_heat": [{"branch": 2, "at": "q = (0, 1/9, 0)", "equivalent_wavevectors": 2, "frequency_cm-1": 31, "speed_km_per_s": 4.1, "lifetime_ps": 35, "percent_of_heat": 4.3}, {"branch": 1, "at": "q = (0, 0, 1/3)", "equivalent_wavevectors": 2, "frequency_cm-1": 40, "speed_km_per_s": 3.6, "lifetime_ps": 24, "percent_of_heat": 3.9}, {"branch": 1, "at": "q = (0, 1/9, 0)", "equivalent_wavevectors": 2, "frequency_cm-1": 26, "speed_km_per_s": 3.4, "lifetime_ps": 47, "percent_of_heat": 3.9}, {"branch": 2, "at": "q = (1/5, 0, 0)", "equivalent_wavevectors": 2, "frequency_cm-1": 37, "speed_km_per_s": 3.9, "lifetime_ps": 24, "percent_of_heat": 3.6}, {"branch": 2, "at": "q = (1/5, 1/9, 0)", "equivalent_wavevectors": 4, "frequency_cm-1": 46, "speed_km_per_s": 3.9, "lifetime_ps": 13, "percent_of_heat": 3.1}, {"branch": 1, "at": "q = (1/5, 0, 0)", "equivalent_wavevectors": 2, "frequency_cm-1": 36, "speed_km_per_s": 3.8, "lifetime_ps": 21, "percent_of_heat": 3.0}, {"branch": 3, "at": "q = (0, 1/9, 0)", "equivalent_wavevectors": 2, "frequency_cm-1": 44, "speed_km_per_s": 5.9, "lifetime_ps": 12, "percent_of_heat": 3.0}, {"branch": 2, "at": "q = (0, 0, 1/3)", "equivalent_wavevectors": 2, "frequency_cm-1": 42, "speed_km_per_s": 3.8, "lifetime_ps": 15, "percent_of_heat": 2.7}], "heat_capacity_weighted_anharmonic_linewidth_percent_of_frequency": 2.4, "cubic_forces_at_classical_thermal_displacements_percent_of_harmonic": 16, "four_phonon_percent_of_heat_carrying_phonons_scattering": 15, "tunnelling_percent_of_conductivity": 15}, "ground_state": {"method": "r²SCAN", "program": "dft", "energy_above_hull_meV_per_atom": 0, "magnetic_order": "none"}, "notes_on_the_results": {"notes": ["The conductivity would be 18% higher without four-phonon scattering, and unchanged in the relaxation-time approximation.", "Our own correction for the longest sound waves, which phono3py's mesh samples poorly, gives 17% of the conductivity.", "The grains' walls are taken to scatter every phonon. The conductivity in grains includes 0.57 W/(m K) of tunnelling, which was calculated again with the walls' scattering added to the modes' widths. The values by axis within one grain include tunnelling.", "Tunnelling isn't calculated again for the mean values without four-phonon scattering and with one isotope of each element, but is held at 0.57 W/(m K).", "By the fitted force constants, the lowest optical mode at Γ is 90 cm⁻¹, with 47% of its kinetic energy on Na (35% on Na1 and 12% on Na2), 34% on O (21% on O1) and 16% on Ge; and the lowest mode of the waves that double the cell, at q = (0, 0, 1/2), is 58 cm⁻¹, with 38% of its kinetic energy on Ge, 33% on O and 25% on Na (13% on Na1 and 12% on Na2). A mode can be low because its atoms are heavy, so these shares needn't show which atom is held most loosely.", "A separate calculation of its harmonic spectrum, by frozen waves, found no imaginary mode at its own wavevectors."]}, "run_times": {"this_property": ["Drawing of randomly displaced supercells: 4 s on 4 vCPUs (AMD EPYC).", "r²SCAN single point, 74 runs: from 7 s (96 atoms, 3 k-points) to 38 s (160 atoms, 4 k-points) on 16 vCPUs (AMD EPYC), summing to 18 min.", "r²SCAN DFPT permittivity and Born charges with their ground state (32 atoms, 32 k-points, further k-points of its own for the field's response): 23 s on 16 vCPUs (AMD EPYC).", "phono3py and FourPhonon, phonon Boltzmann transport with three-phonon scattering and randomly sampled four-phonon processes, after a fit of force constants to given forces (32 atoms, 135 three-phonon q-points): 7.0 min on 16 vCPUs (AMD EPYC).", "Together these used 6.8 vCPU-hours."]}}